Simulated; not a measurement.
{"formula": "Y4RhSb", "space_group": "C2/c", "property": "magnetic ground state among collinear orders", "method": {"name": "r²SCAN", "program": "dft", "known_error": "On metals with no moment on V to Ni or in an f shell in our tests, it told rightly whether a magnet has a net moment or is an antiferromagnet in 4 of 7, gave moments to 7 of 18 that have no magnetic order, and made weak magnets' moments several times too large. Its competing phases and elements may have used any of our builds. Put on one zero, their energies agreed within 0.13 meV per atom in nine of ten, but about one magnetic run in fifty ended in another state."}, "notes": ["The moments are spins alone, and a site's is that within a sphere whose radius is about 0.4 of its atom's shortest bond.", "A label such as Y2 counts that element's sites, in the structure's order.", "The polarisation is averaged over about 0.1 eV, and is negative since it favours the spin of the negative moments.", "The values leave out spin–orbit coupling.", "r²SCAN can give a metal moments that are too large, or that the real one lacks, and can choose the wrong order."], "caution": "Some of these results are doubtful; see the notes after them.", "values": {"magnetic_order": "ferrimagnetic", "kind_of_order_is_decided_in_this_method": true, "net_moment_μB_per_formula_unit": 0.01, "magnetisation_T": 0.0, "site_moments_μB": {"Y2": 0.05, "Rh": -0.11}, "spin_polarisation_at_fermi_level_percent": -23, "list_of_orders": [{"order": "parallel spins", "energy_meV_per_magnetic_atom": 0}, {"order": "no moments", "energy_meV_per_magnetic_atom": 52}]}, "structure": {"cell": {"a": 8.974, "b": 13.504, "c": 6.16, "beta": 116.96}, "sites": [["Y", "8f", 0.1139, 0.1765, 0.0773], ["Y", "8f", 0.22, 0.4302, 0.3242], ["Rh", "4e", 0, 0.0018, 0.25], ["Sb", "4e", 0, 0.6246, 0.25]], "relaxed_in": "r²SCAN", "starting_structure": "a calculated one from the Alexandria database"}, "ground_state": {"method": "r²SCAN", "program": "dft", "energy_above_hull_meV_per_atom": 95}, "notes_on_the_results": {"notes": ["By their coarse meshes of k-points, the list's energies can be several meV off.", "The sites' moments are largely cancelled by an opposed spin that is spread over the other atoms and between them.", "This is the lowest state found from eight collinear starts. The list's distances and energies, per Rh, are from rougher runs with fewer k-points, on the structure relaxed from parallel spins. With the two compared states relaxed and with the full k-points, the best other state whose large spins aren't parallel lies 45 meV per Rh higher."]}}